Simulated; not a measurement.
{"formula": "Rb3K2InBr6", "space_group": "C2/m", "property": "electric field gradients and quadrupole couplings", "method": {"name": "r²SCAN+rVV10", "program": "dft", "known_error": "In our tests on 74 crystals, 83 quadrupole couplings of various elements lay typically 10% from the measured ones, and within 25% four times in five, though small ones can be far off."}, "notes": ["The gradients are for atoms at rest. Vzz is the tensor's principal value of largest size. A coupling is the size of eQVzz/h, for the isotope's tabulated quadrupole moment Q (Stone, IAEA, INDC(NDS)-0833, 2021). A site's number counts its element's sites in the structure's order.", "Spin–orbit coupling is left out, which can move the gradients at and beside In. In our tests it moved some heavy elements' by next to nothing, and Bi's in Bi₂Se₃ by over half.", "The remaining notes are on the crystal's structure and ground state.", "The gap of a halide in r²SCAN+rVV10 is typically 25 to 35% too narrow, by our tests."], "values": {"sites": {"Rb1": {"Vzz_1e21_V_per_m2": -0.83, "asymmetry": 0.09, "isotope": "87Rb", "quadrupole_coupling_size_MHz": 2.67, "highest_NQR_line_MHz": 1.34}, "Rb2": {"Vzz_1e21_V_per_m2": -0.75, "asymmetry": 0.08, "isotope": "87Rb", "quadrupole_coupling_size_MHz": 2.41, "highest_NQR_line_MHz": 1.2}, "K": {"Vzz_1e21_V_per_m2": 0.31, "asymmetry": 0.08, "isotope": "39K", "quadrupole_coupling_size_MHz": 0.449, "highest_NQR_line_MHz": 0.225}, "In": {"Vzz_1e21_V_per_m2": 0.52, "asymmetry": 0.53, "isotope": "115In", "quadrupole_coupling_size_MHz": 9.71, "highest_NQR_line_MHz": 1.58}, "Br1": {"Vzz_1e21_V_per_m2": 2.79, "asymmetry": 0.03, "Vzz_axis": "along its bonds to In and Rb", "isotope": "79Br", "quadrupole_coupling_size_MHz": 20.8, "highest_NQR_line_MHz": 10.4}, "Br2": {"Vzz_1e21_V_per_m2": -0.1, "asymmetry": 0.68, "Vzz_axis": "towards a neighbouring K", "isotope": "79Br", "quadrupole_coupling_size_MHz": 0.747, "highest_NQR_line_MHz": 0.402}, "Br3": {"Vzz_1e21_V_per_m2": -2.62, "asymmetry": 0.16, "Vzz_axis": "along its bonds to K and Rb", "isotope": "79Br", "quadrupole_coupling_size_MHz": 19.6, "highest_NQR_line_MHz": 9.83}}}, "structure": {"cell": {"a": 20.612, "b": 4.734, "c": 9.479, "beta": 102.95}, "sites": [["Rb", "2a", 0, 0, 0], ["Rb", "4i", 0.335, 0, 0.6649], ["K", "4i", 0.3327, 0, 0.1651], ["In", "2c", 0, 0, 0.5], ["Br", "4i", 0.1652, 0, 0.5933], ["Br", "4i", 0.1692, 0, 0.0779], ["Br", "4i", 0.4959, 0, 0.2538]], "relaxed_in": "r²SCAN+rVV10", "starting_structure": "a calculated one from the Alexandria database"}, "ground_state": {"method": "r²SCAN+rVV10", "program": "dft", "energy_above_hull_meV_per_atom": 22, "magnetic_order": "none"}, "notes_on_the_results": {"notes": ["By Löwdin's projections, Br1's p orbital along the axis of Vzz holds 1.86 electrons, and the two across it 1.93 each on average; Br2's p orbital along the axis of Vzz holds 1.93 electrons, and the two across it 1.93 each on average; Br3's p orbital along the axis of Vzz holds 1.92 electrons, and the two across it 1.86 each on average. These counts move charge from anions to cations, so they compare only between sites with like neighbours, and to about 0.03 electron. In our tests an imbalance of under 0.2 electron followed the gradient poorly."]}, "run_times": {"this_property": ["r²SCAN+rVV10 single point with electric field gradients (12 atoms, 96 k-points): 17 s on 16 vCPUs (Intel Xeon).", "r²SCAN+rVV10 single point (12 atoms, 96 k-points): 21 s on 16 vCPUs (Intel Xeon).", "Together these used 10 vCPU-minutes."]}}